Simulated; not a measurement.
{"formula": "Cu3VO6", "space_group": "Cmc2_1", "property": "Bader charges", "method": {"name": "r²SCAN, with Bader's analysis of the density", "program": "our DFT code", "known_error": "In our tests on over 100 crystals, our DFT code's and VASP's mean charges of an element differed by 0.01 e in the median, and by about 0.3 e at most, in perchlorates, where our DFT code's match a calculation with all the electrons."}, "notes": ["Sites are numbered by element in the order of the structure's list, and are given only where an element's atoms differ by 0.05 e or more.", "A Bader charge is not an oxidation state: in a salt it's usually smaller, and in an alloy it also counts how the atoms share the space.", "Our own script averages the atoms' charges, and gives any maximum of the density on a bond between two like atoms of a non-metal or metalloid to those atoms.", "The remaining notes are on the crystal's structure and ground state.", "r²SCAN can choose the wrong magnetic order, or give one to a crystal that really has none."], "caution": "The crystal's structure or ground state is in some doubt; see the notes after the results.", "structure": {"cell": {"a": 7.934, "b": 11.853, "c": 5.303}, "sites": [["Cu", "4a", 0, 0.0074, 0], ["Cu", "8b", 0.181, 0.3916, 0.13], ["V", "4a", 0, 0.3018, 0.5988], ["O", "4a", 0, 0.3374, 0.9235], ["O", "4a", 0, 0.4192, 0.3877], ["O", "8b", 0.1581, 0.0036, 0.7493], ["O", "8b", 0.1693, 0.2247, 0.5321]], "relaxed_in": "r²SCAN", "starting_structure": "a calculated one from the Alexandria database"}, "values": {"mean_charges_e": {"Cu": 1.28, "V": 2.25, "O": -1.02}, "charges_of_unlike_sites_e": {"O1": -1.09, "O2": -1.1, "O3": -0.97, "O4": -0.98}, "mean_basin_volumes_Å3": {"Cu": 10.6, "V": 7.7, "O": 14.2}}, "ground_state": {"method": "r²SCAN", "program": "our DFT code", "energy_above_hull_meV_per_atom": 64, "magnetic_order": "antiferromagnetic"}, "notes_on_the_results": {"notes": ["The remaining notes are on the crystal's structure and ground state.", "Without a U, the gap in r²SCAN of a compound with moments on an open d shell can be several times too narrow."]}, "run_times": {"this_property": ["Our DFT code, r²SCAN single point with Bader charges (40 atoms, 96 k-points, spin-polarised): 2.5 min on 16 vCPUs (AMD EPYC)."]}}